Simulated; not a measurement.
{"formula": "Cs4PuCl7", "space_group": "C2/m", "property": "magnetic ground state among collinear orders", "method": {"name": "r²SCAN+rVV10", "program": "dft", "known_error": "On compounds of Ce, Yb and the actinides in our tests, it told rightly whether a magnet has a net moment or is an antiferromagnet in 29 of 41, and gave moments to 30 of 43 that have no magnetic order."}, "notes": ["The moments are spins alone, and a site's is that within a sphere whose radius is about 0.4 of its atom's shortest bond.", "The values with spin–orbit coupling rest on a further run, with no atom moved and the spins started along c. All the others leave it out. A small change in an actinide's spin doesn't show that the coupling matters little.", "A partly filled 5f shell has several states in r²SCAN, and a calculation can end in one that is up to 0.1 eV per atom above the lowest, with another gap and another ranking of the magnetic orders.", "The moments on plutonium are the spins alone, without the orbital moment, which opposes the spin and is usually as large or larger. The real moments on plutonium, and their order, may be quite different, or they may vanish. With five 5f electrons plutonium's real moment is about 1 μB at most, and with six it is zero, so a larger spin here doesn't mean a larger real moment.", "r²SCAN puts the filled 5f levels of plutonium too high and the empty ones too low, so the real gap may be much wider than r²SCAN's, as it was by 1.5 to 2 eV in our tests of three dioxides.", "With spin–orbit coupling a gap in r²SCAN+rVV10 is usually too narrow, so it needn't be nearer the real one than the gap without."], "caution": "Some of these results are doubtful; see the notes after them.", "values": {"magnetic_order": "ferromagnetic", "kind_of_order_is_decided_in_this_method": false, "net_moment_μB_per_formula_unit": 5.0, "magnetisation_T": 0.12, "site_moments_μB": {"Pu": 4.68}, "with_spin_orbit": {"sizes_of_spin_moments_μB": {"Pu": 4.51}, "net_spin_moment_μB_per_formula_unit": 4.85}, "without_it_on_the_same_k_points": {"sizes_of_spin_moments_μB": {"Pu": 4.68}, "net_spin_moment_μB_per_formula_unit": 5.0}, "list_of_orders": [{"order": "parallel spins", "energy_meV_per_magnetic_atom": 0}, {"order": "spins opposed in none of the Pu–Pu pairs at 5.52 Å, all at 7.42 Å and all at 12.18 Å", "energy_meV_per_magnetic_atom": 0.1}, {"order": "spins opposed in none of the Pu–Pu pairs at 5.52 Å, all at 7.42 Å and none at 12.18 Å", "energy_meV_per_magnetic_atom": 0.1}, {"order": "spins opposed in none of the Pu–Pu pairs at 5.52 Å, none at 7.42 Å and all at 12.18 Å", "energy_meV_per_magnetic_atom": 0.2}, {"order": "spins opposed in all of the Pu–Pu pairs at 5.52 Å, all at 7.42 Å and half at 12.18 Å", "energy_meV_per_magnetic_atom": 2.5}]}, "structure": {"cell": {"a": 23.724, "b": 5.523, "c": 7.424, "beta": 104.4}, "sites": [["Cs", "4i", 0.301, 0, 0.7931], ["Cs", "4i", 0.418, 0, 0.3576], ["Pu", "2a", 0, 0, 0], ["Cl", "2b", 0, 0.5, 0], ["Cl", "4i", 0.0531, 0, 0.3614], ["Cl", "4i", 0.107, 0, 0.9366], ["Cl", "4i", 0.2797, 0, 0.2914]], "relaxed_in": "r²SCAN+rVV10", "starting_structure": "a calculated one from the Alexandria database"}, "ground_state": {"method": "r²SCAN+rVV10", "program": "dft", "energy_above_hull_meV_per_atom": 94}, "notes_on_the_results": {"notes": ["By their coarse meshes of k-points, the list's energies can be several meV off.", "The magnetic order is undecided, since the lowest states are too close to rank with confidence. One of them has opposed spins and no net moment, and the values are for another. The pairs that Cl bridges at over 140° are Pu–Cl–Pu at 5.52 Å (180°).", "This is the lowest state found from ten collinear starts. The list's distances and energies, per Pu, are from rougher runs with fewer k-points, on the structure relaxed from parallel spins. With the full k-points, and relaxed only where that promised a gain, the best other state (spins opposed in none of the pairs at 5.52 Å, all at 7.42 Å and none at 12.18 Å) lies within 0.1 meV per Pu of it. In the rougher runs, an opposed order at +2.5 meV per Pu has a gap in r²SCAN+rVV10 that is 0.13 eV wider than parallel spins'. The list leaves out further states, from +2.5 up.", "A run with spin–orbit coupling can settle in several states, so it was started both afresh and from the saved density of a run without the coupling. The start from the density gives the values with the coupling, since it ended 47 meV per Pu atom below the fresh start, which had a gap of 0.85 eV. These starts can't rule out a still lower state. Each run that read the density was on the DFT code, and its time includes a repeat of the run that saved it."]}}